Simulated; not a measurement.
{"fragment": "CH3CHCH2", "formula": "C3H6", "face": "HfN(100)", "about": "Part of a network of reactions for the thermal atomic layer deposition of HfN on itself. The slab was cut from the crystal at rev-vdW-DF2's lattice (a = 4.529 Å), and is 6.9 Å thick, with its lowest 50% of atoms held and Hf and N outermost. In rev-vdW-DF2 it had the lowest surface energy of 6 endings with the film's own formula, of 6 low-index faces that aren't polar, each in its smallest cell. In rev-vdW-DF2's tests of this slab with Cl, CO and an adatom, a finer k-mesh than the energies' moved an energy of adsorption by up to 0.02 eV (1.1%), a wider cell (where the site was the same) by 0.01 eV (0.6%), and more held layers by 0.07 eV (3.0%), where the percentages are of those energies' mean size. Its low work function can bring the program's warning of density in the vacuum, but 7.5 Å more vacuum moved the energies of NH₃, NH₂ and Br by at most 0.001 eV (0.1% of their binding). Vibrations are taken on a rigid slab, so by the reduced mass the stretch of a bond to one of its N, other than H's, can be a quarter or more too low.", "method": "Plane-wave PAW DFT. rev-vdW-DF2 made the structures and vibrations, from starts that learned potentials proposed, and r²SCAN+rVV10, optB88-vdW and RPBE are single points on those structures. optB88-vdW is close kin to rev-vdW-DF2, so their agreement shows little, and RPBE has no dispersion, so it binds large fragments too weakly. A star marks what is adsorbed. Each fragment is alone in its cell on a clean face, where a film that grows is crowded and rough. Energies are electronic, with no zero-point energy unless they say so. The slab is Hf40N40, with its lowest 40 atoms held, in a cell of 1.03 nm² by 25 Å, with a dipole correction. Its k-mesh is 2×2 shifted for structures and 3×3 for energies, which are extrapolated from a Gaussian smearing of 0.2 eV. Each energy had a search for lower electronic states. rev-vdW-DF2's also tested for a magnet, and the other methods have spin only where it found one. Free molecules and solids were relaxed in rev-vdW-DF2 too, in cells and meshes of their own, and each method has one cutoff for them and the slab. Atoms count as bonded within 1.22 times the sum of their covalent radii plus 0.1 Å, and hollows of different stacking aren't told apart. Wavenumbers are with the slab held still, so by the reduced mass the stretch of a bond to one of its atoms is too low, by up to about half where that atom is much the lighter.", "search": "The learned potential PET-MAD relaxed 112 starts, which were made by docking it at random sites. It then tried 64 changes to the lowest. Another learned potential relaxed 144 more starts. DFT relaxed 5 of the proposed structures.", "known_errors": ["Against 9 binding energies of H, O and small molecules on Ru, Rh and Ir, derived from measurements, the mean absolute error was 0.33 eV (29% of the mean size) in rev-vdW-DF2, 0.49 (43%) in r²SCAN+rVV10, 0.33 (29%) in optB88-vdW and 0.29 (25%) in RPBE. In rev-vdW-DF2, all of them were too strong. RPBE's error is mostly that of NH₃ and two alkanes, which it binds too weakly or not at all. In rev-vdW-DF2, 7 differences between them of over 0.2 eV (0.61 on average) were 25% off, and 100% had the right sign. So rev-vdW-DF2 missed our pass mark (0.2 eV and 25%, with differences under 50% off and 85% right in sign). Trends between faces are barely tested. No measured case had a halogen, a precursor or a large ligand, or was on Mo or a compound.", "A random 75 early fragments were searched again, about three times as hard and from another seed. In rev-vdW-DF2 that found a state over 0.1 eV lower (3% of a mean formation energy) in 6 of them, by at most 0.8 eV. The larger ones among them had had about 50 to 65 starts on PET-MAD, where later ones have 112."], "adsorption_energy_eV": {"reaction": "CH3CHCH2(g) → CH3CHCH2*", "rev-vdW-DF2": -0.93, "r²SCAN+rVV10": -1.41, "optB88-vdW": -1.12, "RPBE": -0.23, "range": "1.18 eV, 128% of their mean size (0.48 eV without RPBE)", "signs": "agree"}, "formation_energy_eV": {"reaction": "3 CH4(g) → CH3CHCH2* + 3 H2(g)", "rev-vdW-DF2": 1.9, "r²SCAN+rVV10": 1.75, "optB88-vdW": 1.69, "RPBE": 2.8, "range": "1.11 eV, 55% of their mean size (0.21 eV without RPBE)", "signs": "agree"}, "desorption": {"about": "Whole, by detailed balance with an ideal gas, assuming that every collision sticks with no barrier, on 15 sites a nm². It may react sooner. The adsorbate's atoms vibrate harmonically on a rigid slab, with imaginary modes and those under 50 cm⁻¹ raised to that, which understates the entropy of what is loosely bound.", "°C": [200, 300, 400], "rev-vdW-DF2_zero_point_change_on_adsorbing_eV": -0.05, "free_energy_of_adsorption_at_10_Pa_eV": {"rev-vdW-DF2": [0.3, 0.57, 0.83], "r²SCAN+rVV10": [-0.18, 0.09, 0.35], "optB88-vdW": [0.12, 0.38, 0.65]}, "log10_rate_constant_per_s": {"rev-vdW-DF2": [7.3, 9.0, 10.2], "r²SCAN+rVV10": [2.2, 4.8, 6.6], "optB88-vdW": [5.4, 7.4, 8.9], "range": [5.1, 4.2, 3.6]}, "unbound_at_this_structure_or_too_weakly_bound_for_a_rate_in": ["RPBE"]}, "in_rev-vdW-DF2": {"bonded": "C to 1 Hf (×2)", "bonds_to_the_slab_Å": {"C1–Hf(s)": [2.3], "C4–Hf(s)": [2.32]}, "own_bonds_Å": {"C1–H2": 1.11, "C1–H3": 1.11, "C1–C4": 1.56, "C4–H5": 1.11, "C4–C6": 1.53, "C6–H7": 1.12, "C6–H8": 1.11, "C6–H9": 1.1}, "bader_charge_e": -1.1, "bader_charges_e": {"C1": -0.44, "H2": -0.05, "H3": -0.06, "C4": -0.36, "H5": -0.05, "C6": 0.01, "H7": -0.1, "H8": -0.02, "H9": -0.03}, "work_function_eV": {"clean": 2.87, "with_it": 3.36}, "d_band_centre_of_the_bonded_atoms_when_clean_eV": 1.44, "largest_move_of_a_slab_atom_Å": 0.27, "wavenumbers_cm-1": "88 105 146 210 265 353 374 423 484 789 833 929 980 1000 1072 1124 1221 1309 1356 1403 1446 2724 2815 2840 2858 2878 2945", "poses_and_their_eV_above_it_on_the_structures_mesh": [["C to 1 Hf (×2)", 0.0], ["C to 2 Hf; C to 1 Hf", 0.06], ["C to 1 Hf (×2)", 0.24]], "structure_Å": "C1 0.00 0.00 2.27; H2 -0.81 0.25 2.99; H3 0.90 0.52 2.66; C4 0.26 -1.54 2.24; H5 1.13 -1.78 2.89; C6 -0.93 -2.32 2.80; H7 -1.85 -2.15 2.19; H8 -1.23 -1.99 3.82; H9 -0.75 -3.41 2.85; Hf(s) -0.24 0.80 0.13; Hf(s) 0.79 -2.22 0.09"}, "run_times": ["a search for a fragment's poses with the learned potential PET-MAD (89 atoms): 838 s on 16 vCPUs (Intel Xeon).", "relaxations with a learned potential, and not DFT (89 atoms): 20 s on one shared H100.", "rev-vdW-DF2 relaxation of a slab, 6 runs (80 to 89 atoms): 41 to 366 s each on 16 vCPUs (AMD EPYC, Intel Xeon).", "rev-vdW-DF2 single point on a slab, with a search for lower electronic states, 4 runs (80 to 89 atoms): 50 to 2,410 s each on 16 vCPUs (AMD EPYC, Intel Xeon).", "r²SCAN+rVV10 single point on a slab, with a search for lower electronic states, 2 runs (80 to 89 atoms): 185 to 226 s each on 16 vCPUs (AMD EPYC).", "optB88-vdW single point on a slab, with a search for lower electronic states, 2 runs (80 to 89 atoms): 68 to 237 s each on 16 vCPUs (AMD EPYC, Intel Xeon).", "RPBE single point on a slab, with a search for lower electronic states, 2 runs (80 to 89 atoms): 60 to 125 s each on 16 vCPUs (AMD EPYC, Intel Xeon).", "rev-vdW-DF2 force constants of an adsorbate by finite differences in the DFT code, 2 runs (89 atoms): 647 to 1,553 s each on 16 vCPUs (AMD EPYC, Intel Xeon)."]}